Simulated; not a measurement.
{"series": "dissociative adsorption, as the crystal changes (reaction: Al(CH₃)₃(g) → Al(CH₃)₂* + CH₃*; face: (11-20); cover of the other sites: none; site: two bonded surface atoms)", "what_changes": "the crystal", "about": "These values are gathered from the members' own records, and the series may have further members that aren't given here. A pair of members is compared in the methods that have both. The methods disagree on it if two put it in opposite orders, each by more than any stated margin, and it's otherwise too close to tell if one is within that margin. Signs are counted likewise. A percentage is null where the mean size is within the margin. Agreement between methods doesn't show that they're right.", "quantities": [{"quantity": "the adsorption energy, in eV", "methods_and_checks": ["Plane-wave PAW DFT on slabs in the DFT code, with no zero-point terms. A learned potential proposed the structures, r²SCAN+rVV10 converged them, and any other method is a single point on those. This sort of step missed our check against measurements. Against 3 measured activation energies of hydrides' and HCl's sticking on Si(001) and Ge(001), with zero-point terms added and the lowest of our mechanisms for each, r²SCAN+rVV10 was off by 0.33 eV on average (98% of their mean size), and too low in each. On the same structures the error was 0.26 eV (77%) in HSE06-D3(BJ), 0.21 eV (62%) in rev-vdW-DF2, 0.19 eV (57%) in RPBE. An apparent activation energy of sticking is only a rough measure of the saddle's energy from the gas. RPBE has no dispersion term, so can put a state that dispersion binds, as it does a large adsorbed molecule, far too high. The methods' agreement is therefore also counted without it."], "members": [{"member": "AlN, at two bonded surface atoms (bare Al and bare N)", "r²SCAN+rVV10": -3.02, "HSE06-D3(BJ)": -3.25, "rev-vdW-DF2": -2.63, "RPBE": -1.46, "ωB97M-V": -2.98}, {"member": "GaN, at two bonded surface atoms (bare Ga and bare N)", "note": "Its own record lists a doubt.", "r²SCAN+rVV10": -2.74, "HSE06-D3(BJ)": -2.89, "rev-vdW-DF2": -2.31, "RPBE": -1.1, "ωB97M-V": -2.77}, {"member": "InN, at two bonded surface atoms (bare In and bare N)", "note": "Its own record lists a doubt.", "r²SCAN+rVV10": -2.81, "HSE06-D3(BJ)": -2.97, "rev-vdW-DF2": -2.31, "RPBE": -1.19, "ωB97M-V": -2.93}], "agreement": {"margin": 0.03, "all methods but RPBE": {"on_each_member's_sign": {"agree": 3, "disagree": 0}, "on_each_pair's_order": {"agree": 2, "disagree": 0, "too_close_to_tell": 1}}, "all methods": {"on_each_member's_sign": {"agree": 3, "disagree": 0}, "on_each_pair's_order": {"agree": 2, "disagree": 0, "too_close_to_tell": 1}}, "HSE06-D3(BJ) against r²SCAN+rVV10": {"on_each_member's_sign": {"agree": 3, "disagree": 0}, "on_each_pair's_order": {"agree": 3, "disagree": 0}, "mean_difference": -0.18, "mean_absolute_difference_as_percent_of_the_mean_size": 6.3, "mean_absolute_difference_in_changes_between_members_as_percent_of_their_mean_size": 28.6}, "rev-vdW-DF2 against r²SCAN+rVV10": {"on_each_member's_sign": {"agree": 3, "disagree": 0}, "on_each_pair's_order": {"agree": 2, "disagree": 0, "too_close_to_tell": 1}, "mean_difference": 0.44, "mean_absolute_difference_as_percent_of_the_mean_size": 15.4, "mean_absolute_difference_in_changes_between_members_as_percent_of_their_mean_size": 39.3}, "ωB97M-V against r²SCAN+rVV10": {"on_each_member's_sign": {"agree": 3, "disagree": 0}, "on_each_pair's_order": {"agree": 3, "disagree": 0}, "mean_difference": -0.0367, "mean_absolute_difference_as_percent_of_the_mean_size": 2.2, "mean_absolute_difference_in_changes_between_members_as_percent_of_their_mean_size": 57.1}, "RPBE against r²SCAN+rVV10": {"on_each_member's_sign": {"agree": 3, "disagree": 0}, "on_each_pair's_order": {"agree": 3, "disagree": 0}, "mean_difference": 1.61, "mean_absolute_difference_as_percent_of_the_mean_size": 56.2, "mean_absolute_difference_in_changes_between_members_as_percent_of_their_mean_size": 28.6}}}, {"quantity": "the reaction energy, in eV", "methods_and_checks": ["Plane-wave PAW DFT on slabs in the DFT code, with no zero-point terms. A learned potential proposed the structures, r²SCAN+rVV10 converged them, and any other method is a single point on those. This sort of step missed our check against measurements. Against 3 measured activation energies of hydrides' and HCl's sticking on Si(001) and Ge(001), with zero-point terms added and the lowest of our mechanisms for each, r²SCAN+rVV10 was off by 0.33 eV on average (98% of their mean size), and too low in each. On the same structures the error was 0.26 eV (77%) in HSE06-D3(BJ), 0.21 eV (62%) in rev-vdW-DF2, 0.19 eV (57%) in RPBE. An apparent activation energy of sticking is only a rough measure of the saddle's energy from the gas. RPBE has no dispersion term, so can put a state that dispersion binds, as it does a large adsorbed molecule, far too high. The methods' agreement is therefore also counted without it."], "members": [{"member": "GaN, at two bonded surface atoms (bare Ga and bare N)", "note": "Its own record lists a doubt.", "r²SCAN+rVV10": -2.49, "HSE06-D3(BJ)": -2.63, "rev-vdW-DF2": -2.13, "RPBE": -1.02, "ωB97M-V": -2.57}, {"member": "InN, at two bonded surface atoms (bare In and bare N)", "note": "Its own record lists a doubt.", "r²SCAN+rVV10": -2.56, "HSE06-D3(BJ)": -2.73, "rev-vdW-DF2": -2.21, "RPBE": -1.17, "ωB97M-V": -2.73}], "agreement": {"margin": 0.03, "all methods but RPBE": {"on_each_member's_sign": {"agree": 2, "disagree": 0}, "on_each_pair's_order": {"agree": 1, "disagree": 0}}, "all methods": {"on_each_member's_sign": {"agree": 2, "disagree": 0}, "on_each_pair's_order": {"agree": 1, "disagree": 0}}, "HSE06-D3(BJ) against r²SCAN+rVV10": {"on_each_member's_sign": {"agree": 2, "disagree": 0}, "on_each_pair's_order": {"agree": 1, "disagree": 0}, "mean_difference": -0.155, "mean_absolute_difference_as_percent_of_the_mean_size": 6.1, "mean_absolute_difference_in_changes_between_members_as_percent_of_their_mean_size": 42.9}, "rev-vdW-DF2 against r²SCAN+rVV10": {"on_each_member's_sign": {"agree": 2, "disagree": 0}, "on_each_pair's_order": {"agree": 1, "disagree": 0}, "mean_difference": 0.355, "mean_absolute_difference_as_percent_of_the_mean_size": 14.1, "mean_absolute_difference_in_changes_between_members_as_percent_of_their_mean_size": 14.3}, "ωB97M-V against r²SCAN+rVV10": {"on_each_member's_sign": {"agree": 2, "disagree": 0}, "on_each_pair's_order": {"agree": 1, "disagree": 0}, "mean_difference": -0.125, "mean_absolute_difference_as_percent_of_the_mean_size": 5.0, "mean_absolute_difference_in_changes_between_members_as_percent_of_their_mean_size": 128.6}, "RPBE against r²SCAN+rVV10": {"on_each_member's_sign": {"agree": 2, "disagree": 0}, "on_each_pair's_order": {"agree": 1, "disagree": 0}, "mean_difference": 1.43, "mean_absolute_difference_as_percent_of_the_mean_size": 56.6, "mean_absolute_difference_in_changes_between_members_as_percent_of_their_mean_size": 114.3}}}]}